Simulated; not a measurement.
{"formula": "Na2MgAlF7", "space_group": "Imma", "property": "barrier to an ion's migration", "of": {"ion": "Na", "charge": 1, "mechanism": "interstitial", "path": "the easiest"}, "method": {"name": "HSE06 in a supercell, on paths from nudged elastic bands in the learned potential PET-MAD", "program": "The DFT code, with UPET 0.3.1 and ASE 3.30 for the paths", "known_error": "In our tests on 21 barriers of charged defects in insulators, nearly all of them vacancies, HSE06 missed the measured one by 0.16 eV on average and was too low in 17, where r²SCAN missed by 0.13 eV."}, "notes": ["The barrier is the least energy, above the lowest form of one isolated interstitial, at which the hops that were found join into an endless path. The energy to make the interstitial, its binding to other defects, and zero-point motion are left out.", "The supercell has 88 atoms and repeats every 10.1 Å, with the crystal's lattice held. The interstitial is made by adding Na⁺, against a uniform background charge, so no polaron goes with it. The lattice is r²SCAN's, and HSE06's own could give another barrier. The potential has no notion of charge, so its own energies may be those of another charge.", "The potential's own figures, the hops' lengths, the neighbours at the saddle and the size corrections come from structures that the learned potential PET-MAD relaxed and DFT didn't. The potential was trained on r²SCAN, and has no notion of charge.", "Each energy has its own size correction, for the strain between the defect and its periodic copies, which the potential finds in a cell of 176 atoms.", "HSE06 samples the supercell's whole zone with one special k-point.", "An element's sites are numbered in the order in which the structure lists them.", "The search follows a limited number of forms and hops, and can miss a lower path.", "Fixed settings of the search for hops, unless a run says otherwise: BFGS relaxes the defect's forms to 0.015 eV/Å or for 150 steps, whichever comes first. Each hop is first relaxed halfway along, in up to 5 of the roomiest ways past the atoms in between. Only hops that may bear on a barrier, and a few more, get a band, by one of those ways. Another way gets one only if its middle lies below that band's top, so a lower way can be missed. A band starts with 5 to 9 images between its ends, and has springs of 1 eV/Å² and the improved tangent. FIRE moves it to 0.3 eV/Å or for 25 steps, and then, with its top image climbing and looser limits for the others, to 0.04 eV/Å or for 80 steps. A band that passes a resting place is split there. A top image that hasn't settled is then moved on its own, by BFGS. A hop is given up if its ends relax to other places, if over 0.12 eV/Å is left on its top image, or if an atom jumps over 2.2 Å between images. In a larger cell BFGS relaxes each form and saddle to 0.01 eV/Å or for 110 steps, with a saddle kept from moving along its unstable mode, or along its band if none is found. It counts as lost there if its fastest atom's distance to one of its 4 nearest neighbours changes by over 0.3 Å. Any band still running 120 minutes into the search is stopped, and so is any relaxation at 180 minutes.", "Fixed settings of the denser bands in PET-MAD: up to 12 hops that still have no saddle, and may decide the easiest path or the barrier that was asked for, get such bands from two starts, and keep the lower. Those have 7 to 35 images between their ends, whatever number the run has set, and springs of 5 eV/Å². FIRE moves them whole for up to 250 steps, and only then do their top images climb, by BFGS. They are given up 220 minutes into the search, and in this potential the search's other two limits on time are 180 minutes longer than usual.", "Fixed settings of DFT's correction of a hop: it takes up to 10 quasi-Newton steps, which start from the potential's force constants and move no atom over 0.2 Å. They end once the next is predicted to change the energy by under 0.02 eV, or 0.06 after the last that is allowed, and that change is added. A saddle whose first forces reach 0.15 eV/Å (rms) is also tested by a step off it, if any step is left. HSE06 takes its own such steps after the semilocal functional's, from that one's geometry and force constants wherever it has settled the cell.", "The remaining notes are on the crystal's structure and ground state.", "The gap of a halide in r²SCAN is typically 25 to 35% too narrow, by our tests."], "caution": "Some of these results are doubtful; see the notes after them.", "structure": {"cell": {"a": 7.027, "b": 9.977, "c": 7.299}, "sites": [["Na", "4a", 0, 0, 0], ["Na", "4c", 0.25, 0.25, 0.25], ["Mg", "4d", 0.25, 0.25, 0.75], ["Al", "4b", 0, 0, 0.5], ["F", "4e", 0, 0.25, 0.8638], ["F", "8h", 0, 0.0867, 0.2784], ["F", "16j", 0.186, 0.1125, 0.569]], "relaxed_in": "r²SCAN", "starting_structure": "a measured one from the Crystallography Open Database"}, "values": {"barrier_eV": 0.16, "path_crosses_the_crystal": "along a", "hops_calculated_in_DFT": [{"between": "form A and form A", "atoms_move_by_Å": [2.08, 1.25, 1.25], "saddle_above_the_lowest_form_eV": 0.16}], "neighbours_of_the_ion_that_moves_farthest": {"at_the_limiting_saddle": "3 F at 2.04 to 2.13 Å, 4 more F at 2.81 to 2.85 Å and 4 Na at 2.91 Å", "nearest_other_atom_there": "Mg at 3.20 Å", "nearest_F_there_had_they_not_moved": "1.72 to 2.10 Å"}, "size_correction_in_the_barrier_eV": -0.01, "by_the_learned_potential_alone": {"barrier_eV": 0.23, "energies_along_the_limiting_hop_without_size_correction_eV": [0.0, 0.05, 0.15, 0.24, 0.16, 0.05, 0.0], "limiting_hop_bows_by_Å": 0.0}}, "ground_state": {"method": "r²SCAN", "program": "dft", "energy_above_hull_meV_per_atom": 0, "magnetic_order": "none"}, "notes_on_the_results": {"notes": ["As the potential relaxes it, without DFT, the interstitial can rest in several forms. Form A is a pair of Na atoms 2.51 Å apart, in place of one on a site of Na2. Form B, which is 0.52 eV higher, is at (0.25, 0.07, 0.25), with 6 F at 2.10 to 2.28 Å, 2 Al at 2.79 Å and 3 Na at 2.78 to 2.94 Å. Form C, which is 0.55 eV higher, is at (0.00, 0.25, 0.44), with 6 F at 2.10 to 2.17 Å, 2 Al at 2.70 Å, 2 Mg at 2.93 Å and 2 Na at 2.81 Å. Form D, which is 0.73 eV higher, is a pair of Na atoms 2.34 Å apart, in place of one on a site of Na1.", "For the interstitial and the saddle, DFT's energy is that of a structure which the potential relaxed and DFT didn't, since DFT's forces on it were already small.", "For comparison, r²SCAN by the DFT code puts the limiting saddle 0.17 eV above the same form of the interstitial, with the same correction for the cell's size, where HSE06 has 0.16. r²SCAN's forces were already small for the interstitial and the saddle, which it left as the potential had relaxed them.", "On the interstitial and the saddle as the potential had relaxed them, HSE06 found forces of 0.06 and 0.05 eV/Å (rms), for which the change from relaxing, under 0.02 eV, was only estimated.", "Of 15 candidate hops, the potential has a finished band for 7. The search dropped 3 of the 15 beforehand, for lying over about 5 eV halfway or for sliding to another resting place. With no correction for the cell's size, it has the limiting hop's top at 0.24 eV. The lowest hops that this calculation left to the potential are one from form A to form B, in which 2 atoms move together, by 2.20 and 1.26 Å, with its top at 0.55 eV; one from form A to form C, in which 2 atoms move together, by 2.49 and 1.26 Å, at 0.70 eV; one from form B to form B, in which 2 atoms move together, by 2.60 and 2.60 Å, at 0.74 eV. Those with no finished band include one from form B to form B, in which 2 atoms move, by 1.83 and 1.83 Å, whose roughly relaxed middle lies at 0.56 eV.", "HSE06's barrier was sought only for the easiest path. In the semilocal functional, the easiest path takes 0.17 eV, and joining hops into one network in all three directions takes 0.74 eV, by a calculation that rests partly on structures which only the potential relaxed.", "In the supercell the potential has 0.24 eV for the saddle that limits its own easiest path, and on the same structures, with no atom moved, a second potential, PET-OMat, has 0.15 eV."]}, "run_times": {"this_property": ["HSE06 single point, 3 runs: from 6 s (22 atoms, 16 k-points) to 50 s (89 atoms, 1 k-point, charged cell) on 16 vCPUs, summing to 81 s.", "r²SCAN single point, 3 runs: from 4 s (22 atoms, 16 k-points) to 19 s (89 atoms, 1 k-point, charged cell) on 4 vCPUs (AMD EPYC), summing to 39 s.", "The learned potential PET-MAD, relaxations and nudged elastic bands for an interstitial's hops, then single points of the smaller cell in PET-OMat (89 atoms, at least 7 paths, minima and saddles relaxed again with 177 atoms): 44 min on 16 vCPUs (AMD EPYC).", "The learned potential PET-MAD, finite-difference Hessian to precondition DFT's steps, 2 runs (89 atoms): 2.5 min each on 4 vCPUs (AMD EPYC).", "Together these used 12 vCPU-hours."]}}